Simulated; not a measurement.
{"formula": "Ca2ZnSi2O7", "space_group": "P-42_1m", "property": "the electronic and static permittivities, Born charges and optical vibrations at Γ", "method": {"name": "the dielectric response, starting from the crystal as relaxed in PBE+D3", "program": "our DFT code", "run_in": "PBE+D3", "as_run": ["Our DFT code calculated the response to a field and the vibrations at Γ by perturbation theory in PBE+D3, for the relaxed crystal."], "by_quantity": ["birefringence: PBE+D3, of the electrons alone, at long wavelengths; in size", "refractive index: PBE+D3, of the electrons alone, at long wavelengths"], "in_general": "Perturbation theory gives the electronic permittivity and, except in most magnets, the Born charges. Where it can't take the ground state's functional, another stands in. Harmonic vibrations give the ions' part. Against measurements, r²SCAN's electronic permittivity was typically 5% off (HSE06's 2%), at worst 31% high or 66% low, and the top frequency 3%. Across 120 crystals, r²SCAN's static permittivity was typically 4% off below 20, and 21% above. Our DFT code gives the electrons' response and force constants. A repeat uses VASP. Our own scripts take slopes where runs give only forces or Berry phases, impose symmetry and sum rules, find the modes, and apply Gonze and Lee's formulas."}, "notes": ["Our DFT code calculated the response to a field and the vibrations at Γ by perturbation theory in PBE+D3, for the relaxed crystal."], "values": {"electronic_permittivity": 3.06, "static_permittivity": 11.7, "refractive_index": 1.749, "birefringence": 0.01, "lowest_optical_vibration_at_Γ_in_cm⁻¹": 53, "highest_vibration_at_Γ_without_the_longitudinal_shift_in_cm⁻¹": 993, "highest_vibration_at_Γ_with_the_longitudinal_shift_in_cm⁻¹": 1059}, "structure": {"cell": {"a": 7.83, "c": 5.003}, "sites": [["Ca", "4e", 0.1682, 0.6682, 0.4971], ["Zn", "2a", 0, 0, 0], ["Si", "4e", 0.3586, 0.8586, 0.0662], ["O", "2c", 0, 0.5, 0.8148], ["O", "4e", 0.358, 0.858, 0.745], ["O", "8f", 0.0825, 0.1846, 0.7764]], "relaxed_in": "PBE+D3", "starting_structure": "a measured one from the Crystallography Open Database"}, "notes_on_the_results": {"notes": ["Electronic permittivity ε∞, with the ions held: 3.07 in the plane of a and b and 3.03 along c, with a mean of 3.06. Well below the gap and above the vibrations, the mean gives a refractive index of 1.749, and the birefringence is 0.010, with the lower index for a field along c.", "Born charges in e, as means over directions: Ca +2.47 (principal values +2.21, +2.41 and +2.78), Zn +2.02 (principal values +1.64, +2.20 and +2.20), Si +2.84, O1 −1.94 (principal values −2.91, −1.55 and −1.37), O2 −1.75 (principal values −2.21, −1.60 and −1.43), O3 −1.80 (principal values −2.22, −1.69 and −1.49).", "Static permittivity, with the ions free and the cell held: 13.6 in the plane of a and b and 7.83 along c, with a mean of 11.7. Of the 8.63 that the ions add to the mean, 4.22 comes from the vibration at 118 cm⁻¹ (kinetic energy 44% Ca, 33% O and 16% Zn). The lowest vibration that adds 0.1 or more is at 65 cm⁻¹ (51% O, 24% Ca and 17% Zn), and adds 0.23. The polar vibrations' mean frequency, weighted by what each adds and taken over inverse squares, is 141 cm⁻¹.", "Optical vibrations at Γ, without the longitudinal shift, run from 53 to 993 cm⁻¹, and number 69. The lowest one's kinetic energy is 48% Ca and 48% O, and the highest one's 69% O and 31% Si. With the field that a long polar wave brings, the highest frequency in any direction is 1059 cm⁻¹, and that vibration's kinetic energy is 52% O and 48% Si."]}, "run_times": {"this_calculation": ["Our DFT code, PBE+D3 DFPT Γ-point phonons, permittivity and Born charges with their ground state (24 atoms, 45 k-points, 96-point k-mesh for the field's response in a reduced basis): 2.8 min on 16 vCPUs (AMD EPYC)."]}}